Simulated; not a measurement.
{"formula": "Cu3Zn2", "space_group": "C2/m", "property": "Bader charges", "method": {"name": "r²SCAN, with Bader's analysis of the density", "program": "our DFT code", "known_error": "In our tests on over 100 crystals, our DFT code's and VASP's mean charges of an element differed by 0.01 e in the median, and by about 0.3 e at most, in perchlorates, where our DFT code's match a calculation with all the electrons."}, "notes": ["A Bader charge is not an oxidation state: in a salt it's usually smaller, and in an alloy it also counts how the atoms share the space.", "Our own script averages the atoms' charges, and gives any maximum of the density on a bond between two like atoms of a non-metal or metalloid to those atoms.", "Electrons between the atoms, as in an electride, count as an atom's unless the density has a maximum there."], "values": {"mean_charges_e": {"Cu": -0.12, "Zn": 0.18}, "mean_basin_volumes_Å3": {"Cu": 12.3, "Zn": 12.1}}, "structure": {"cell": {"a": 7.982, "b": 3.676, "c": 5.64, "beta": 132.31}, "sites": [["Cu", "2a", 0, 0, 0], ["Cu", "4i", 0.2018, 0, 0.6021], ["Zn", "4i", 0.4055, 0, 0.2034]], "relaxed_in": "r²SCAN", "starting_structure": "a calculated one from the Alexandria database"}, "ground_state": {"method": "r²SCAN", "program": "our DFT code", "energy_above_hull_meV_per_atom": 8, "magnetic_order": "none"}, "run_times": {"this_property": ["Our DFT code, r²SCAN single point with Bader charges (5 atoms, 1,440 k-points): 41 s on 4 vCPUs (AMD EPYC)."]}}